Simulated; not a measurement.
{"formula": "ScTaFeRu", "space_group": "P4mm", "property": "electric field gradients and quadrupole couplings", "method": {"name": "r²SCAN", "program": "dft", "known_error": "In our tests on 74 crystals, none a known magnet or with a U, 83 quadrupole couplings lay typically 10% from the measured ones, but small ones can be far off, and in four salts with nearly degenerate d orbitals Fe's Mössbauer splittings were mostly 1.6 to 3 times too large."}, "notes": ["The gradients are for atoms at rest. Vzz is the tensor's principal value of largest size. A coupling is the size of eQVzz/h, for the isotope's tabulated quadrupole moment Q (Stone, IAEA, INDC(NDS)-0833, 2021).", "Spin–orbit coupling is left out, which can move the gradients at and beside Ta. In our tests it moved some heavy elements' by next to nothing, and Bi's in Bi₂Se₃ by over half.", "The gradients are those of the magnetic state, whose order, uneven filling of the orbitals or slight distortion can give a site a gradient or an asymmetry that the structure's symmetry forbids. Where it makes a site's atoms differ, the largest is given. An NQR line leaves out the hyperfine field of that order, which would split it.", "The remaining notes are on the crystal's structure and ground state.", "r²SCAN puts the magnetic metals Cr, Fe and Co too low in energy beside many of their compounds, so one that has been made can seem unstable, most of all where that element is among its competing phases.", "r²SCAN can give a metal moments that are too large, or that the real one lacks, and can choose the wrong order."], "caution": "Some of these results are doubtful; see the notes after them.", "values": {"sites": {"Sc": {"Vzz_1e21_V_per_m2": -0.47, "asymmetry": 0.0, "Vzz_axis": "along c (towards a neighbouring Ta)", "isotope": "45Sc", "quadrupole_coupling_size_MHz": 2.49, "highest_NQR_line_MHz": 0.533}, "Ta": {"Vzz_1e21_V_per_m2": 4.18, "asymmetry": 0.0, "isotope": "181Ta", "quadrupole_coupling_size_MHz": 320, "highest_NQR_line_MHz": 68.6}, "Fe": {"Vzz_1e21_V_per_m2": 0.13, "asymmetry": 0.0}, "Ru": {"Vzz_1e21_V_per_m2": 1.35, "asymmetry": 0.0, "isotope": "101Ru", "quadrupole_coupling_size_MHz": 15.0, "highest_NQR_line_MHz": 4.49}}}, "structure": {"cell": {"a": 3.127, "c": 6.299}, "sites": [["Sc", "1a", 0, 0, 0], ["Ta", "1a", 0, 0, 0.4865], ["Fe", "1b", 0.5, 0.5, 0.2655], ["Ru", "1b", 0.5, 0.5, 0.732]], "relaxed_in": "r²SCAN", "starting_structure": "a calculated one from the Alexandria database"}, "ground_state": {"method": "r²SCAN", "program": "dft", "energy_above_hull_meV_per_atom": 58, "magnetic_order": "antiferromagnetic", "kind_of_order_is_decided_in_this_method": false}, "notes_on_the_results": {"notes": ["At Ta, Fe and Ru, a coarser mesh of k-points may change the gradient by up to a quarter, or by 0.04 × 10²¹ V/m² where it is small.", "The remaining notes are on the crystal's structure and ground state.", "The magnetic order is undecided, since the lowest states are too close to rank with confidence."]}, "run_times": {"this_property": ["r²SCAN single point with electric field gradients, 2 runs (8 atoms, spin-polarised): 39 s (1,536 k-points) and 80 s (3,200 k-points) on 16 vCPUs (AMD EPYC)."]}}